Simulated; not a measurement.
{"formula": "YBiO3", "space_group": "R-3", "property": "effective masses", "method": {"name": "r²SCAN without spin–orbit coupling or phonons, as the bare bands' conductivity masses, averaged over each edge's carriers at 300 K", "program": "The DFT code and BoltzTraP2 26.3.1", "known_error": "Without spin–orbit coupling, masses in compounds of Tl, Pb, Bi, Po or At can be far off, and in our tests on two lead chalcogenides were about four times the measured ones or more."}, "notes": ["A carrier's mass is the harmonic mean over directions.", "The distance to the next band is the least at one k-point, among the states within 0.1 eV of the edge.", "Spin–orbit coupling on its heavy atoms can change the masses markedly.", "Coordinates of k are in the reciprocal axes of the conventional cell.", "The remaining notes are on the crystal's structure and ground state.", "With spin–orbit coupling a gap in r²SCAN is usually too narrow, so it needn't be nearer the real one than the gap without."], "caution": "The crystal's structure or ground state is in some doubt; see the notes after the results.", "structure": {"cell": {"a": 6.026, "c": 14.748}, "sites": [["Y", "6c", 0, 0, 0.1389], ["Bi", "6c", 0, 0, 0.3572], ["O", "18f", 0.0424, 0.2902, 0.7465]], "relaxed_in": "r²SCAN", "starting_structure": "a calculated one from the Alexandria database"}, "values": {"electron_mass_mₑ": 0.74, "electron_masses_by_direction_mₑ": {"in the ab plane": 1.4, "along c": 0.37}, "electron_density_of_states_mass_mₑ": 0.92, "effective_density_of_conduction_states_at_300_K_per_cm3": 2.2e+19, "conduction_bottom_at": "zone-boundary point k = (0, 0, 1.5)", "distance_to_the_next_conduction_band_eV": 1.8, "hole_mass_mₑ": 2.8, "hole_masses_by_direction_mₑ": {"in the ab plane": 2.1, "along c": 7.3}, "hole_density_of_states_mass_mₑ": 4.1, "effective_density_of_valence_states_at_300_K_per_cm3": 2.1e+20, "valence_top_at": "near k = (0, 0, 1.14)", "distance_to_the_next_valence_band_eV": 0.01}, "ground_state": {"method": "r²SCAN", "program": "dft", "energy_above_hull_meV_per_atom": 79, "magnetic_order": "none"}, "notes_on_the_results": {"notes": ["The remaining notes are on the crystal's structure and ground state.", "Another structure of this formula, one built by analogy in space group C2/c, lies 28 meV per atom below the crystal.", "Without spin–orbit coupling, a wide gap in r²SCAN of an oxide of Bi is typically within about 10% of the measured edge of absorption."]}, "run_times": {"this_property": ["r²SCAN single point with band energies, 3 runs (10 atoms, 4×4×4 k-mesh): from 6 s (bands at 1 k-point) to 12 s (bands at 79 k-points) on 4 vCPUs (AMD EPYC), summing to 28 s.", "r²SCAN single point with band energies, 4 runs (10 atoms, 4×4×4 k-mesh): from 6 s (bands at 254 k-points) to 12 s (bands at 320 k-points) on 16 vCPUs (AMD EPYC), summing to 37 s.", "BoltzTraP2, band interpolation and Boltzmann transport (10 atoms, 3 bands, 652 irreducible k-points): 21 s on 4 vCPUs (AMD EPYC).", "Together these used 13 vCPU-minutes."]}}